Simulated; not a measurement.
{"material": "amorphous SiO₂/largely crystalline HfO₂ with an oxide layer of 75% Dy and 25% Ba", "family": "dipole layers between amorphous silica and largely crystalline hafnia", "design": {"dopant": "Dy", "codopant": "Ba", "share": 25}, "added_cations_1e14_per_cm2": {"Ba": 1.81, "Dy": 5.44}, "method": "Learned potentials made this structure. NEP89 quenched the two films, and PET-MAD relaxed them, and then, with every mass set to 25 u, melted the middle of the stack at 5000 K, held it at 3200 K for 4.5 ps, cooled it to 1400 K in 9 ps and then to 100 K, and relaxed it. r²SCAN in our DFT code at 500 eV (PAW, Γ point, dipole correction) then relaxed it for up to 12 steps, towards 0.12 eV/Å. Atoms tagged 0 stayed where the potentials put them, and those tagged 2 moved as one body. The undoped stacks' and crystalline oxides' values were calculated beforehand in our DFT code, with the same PAW files. A threshold shift is the vacuum step of a blank, which is the same stack with a layer of HfO₂, less this stack's. The learned potential is poor for open 4f shells, so it melted Y in place of Dy, and only the DFT relaxation tells the two apart. There Dy is trivalent, with its 4f electrons held in the core, so their levels are left out of the gap.", "check_against_measurements": "This method missed its check: for six elements, differences between mean shifts were 0.32 V off, where 0.25 was allowed and predicting no change gives 0.44. That supports a large change's direction, and not its size. The other quantities are unchecked. No measured shift was compared for Ba. Measured with Dy alone, in other stacks: about −0.25 V from a 1 nm cap, of which an unknown share reached the interface (Van Elshocht et al., Journal of Vacuum Science and Technology B 27, 209, 2009).", "limits": "There is no silicon channel, gate metal or fixed charge, and the layer was put at the interface by hand. The potentials have no explicit long-range electrostatics. PET-MAD's energies favour large dipoles more than r²SCAN's do, so it probably exaggerates differences between layers. The slab's free faces can set its gap. The melt's height is fixed by an assumed volume for each oxide, which the added thickness mostly repeats.", "note": "This is one small glass. Its step scatters from glass to glass by 0.6 to 1.2 V, depending on the layer, so only the mean of many is a prediction. A state's shares are as our DFT code divides it among the atoms, and another division would give other shares.", "caution": "Some of these results are doubtful; see the notes after them.", "zero_of_the_shifts": "The blank only adds HfO₂ to HfO₂, which should shift nothing, yet its vacuum step lies 0.26 ± 0.05 V from that of the stack with no layer, for an unknown cause. So the zero of these shifts is unsure by about that much, and those from the blank were mostly more negative than the measured ones.", "threshold_shift_of_all_cells_V": {"mean": -0.667, "standard_error": 0.075, "cells": 128, "mean_from_the_stack_with_no_layer": -0.402}, "r2SCAN": {"vacuum_step_hafnia_less_silica_eV": -1.489, "slab_gap_eV": 3.866, "highest_filled_state_shares": {"Si": 0.0, "O": 0.92, "Hf": 0.08, "Dy": 0.0, "Ba": 0.0}, "lowest_empty_state_shares": {"Si": 0.0, "O": 0.43, "Hf": 0.57, "Dy": 0.0, "Ba": 0.0}, "threshold_shift_V": -0.533, "largest_force_left_eV_per_angstrom": 0.11, "dopants": {"Ba": {"effective_coordination_number": 5.02, "oxygen_bond_angstrom": 2.713, "share_of_its_oxygens_on_Si": 0.4, "share_of_its_oxygens_on_Hf": 0.6}, "Dy": {"effective_coordination_number": 4.88, "oxygen_bond_angstrom": 2.234, "share_of_its_oxygens_on_Si": 0.54, "share_of_its_oxygens_on_Hf": 0.54}}, "Si_O_Si_bridges": 41, "oxygens_on_one_Si": 14, "O_O_bonds": 0}, "structure_from_the_learned_potentials": {"cell_angstrom": [10.5, 10.5, 30.0], "elements": "Si O Si O Si O Si Si O O O Si O Si O O O Si O O O O Si O Si O O O O Si O O O O O O Si Si Si Si Si O O O O O Si O O O O O O O O O Si O O O Si Si O O O Si O Si O O Si Si O O Hf Hf O O Hf O Hf O O O O Hf Hf O Hf O Hf O O Hf O O O O O Hf O Hf O O O O Hf O O O O Hf O O Hf O O Hf Hf O O Hf O Hf Hf O Hf O O O Hf O O O Hf O O O O O O Hf Hf O Dy Dy O O Dy O O O O O Dy Dy O O O O Ba Dy Ba", "tags": "0101000011111101111111011001100100101110100001111000001000010100110100101212211221211221122211122111212111112212111122111222121212212212221212221111111111111111111", "positions_angstrom": [[3.743, 9.258, 7.57], [2.936, 4.314, 10.443], [0.996, 9.025, 6.729], [2.959, 1.701, 10.555], [5.669, 6.847, 7.737], [3.729, 0.395, 7.784], [1.188, 6.043, 6.41], [9.689, 3.949, 6.178], [8.979, 8.05, 17.142], [3.948, 10.009, 11.759], [6.826, 1.168, 15.381], [8.762, 1.097, 9.623], [1.607, 7.524, 10.551], [1.491, 4.482, 11.204], [6.398, 7.084, 9.162], [7.356, 2.304, 12.951], [5.052, 3.059, 11.427], [5.294, 7.676, 16.402], [0.31, 4.457, 10.119], [8.966, 10.243, 10.511], [6.092, 3.695, 14.723], [9.933, 1.593, 12.715], [3.985, 4.706, 6.531], [8.098, 9.508, 12.901], [0.94, 2.027, 13.154], [5.349, 4.508, 5.605], [6.988, 3.467, 7.439], [8.636, 2.346, 10.64], [1.95, 0.822, 12.868], [10.188, 5.199, 8.844], [9.614, 4.097, 7.806], [10.36, 8.332, 12.252], [8.946, 6.193, 9.128], [3.477, 3.138, 6.769], [4.086, 5.586, 13.68], [4.702, 2.614, 8.851], [3.062, 6.614, 14.388], [7.212, 2.512, 14.619], [3.928, 2.966, 10.295], [4.295, 1.884, 7.467], [8.816, 2.678, 12.22], [2.595, 9.152, 6.421], [4.532, 5.652, 7.781], [8.241, 4.316, 5.473], [0.747, 9.041, 8.34], [1.07, 5.755, 12.215], [1.202, 7.403, 12.111], [7.016, 5.519, 11.129], [9.136, 4.174, 12.591], [8.18, 1.117, 6.435], [0.695, 7.567, 6.062], [9.844, 1.242, 8.444], [0.072, 10.287, 6.241], [0.232, 5.026, 5.592], [1.549, 10.098, 10.564], [2.716, 5.594, 6.006], [6.854, 4.629, 6.287], [5.634, 1.477, 6.654], [7.288, 1.22, 8.845], [6.107, 6.214, 16.532], [9.772, 1.103, 6.793], [8.961, 9.011, 11.656], [5.046, 8.304, 7.234], [3.22, 8.6, 8.964], [8.137, 7.884, 10.878], [7.636, 6.562, 10.096], [6.85, 6.189, 6.797], [1.755, 8.83, 9.6], [0.929, 5.877, 8.021], [10.278, 2.436, 5.994], [2.675, 0.372, 11.464], [7.044, 1.832, 7.349], [10.142, 9.841, 18.891], [3.079, 3.085, 22.514], [2.728, 2.042, 18.193], [1.83, 6.577, 24.101], [5.933, 4.831, 24.525], [5.607, 2.837, 17.934], [3.009, 10.14, 20.301], [0.684, 4.828, 24.527], [1.831, 3.079, 24.101], [3.575, 3.196, 19.717], [8.328, 3.078, 22.515], [4.611, 1.037, 20.929], [4.677, 8.078, 17.853], [9.742, 8.327, 22.997], [7.08, 3.079, 24.101], [9.887, 8.027, 20.826], [10.269, 1.257, 19.187], [0.686, 8.328, 24.521], [4.493, 8.331, 22.996], [5.608, 10.081, 22.711], [5.208, 6.078, 20.159], [1.718, 3.625, 20.682], [8.902, 1.767, 17.724], [0.686, 1.33, 24.524], [8.327, 6.582, 22.514], [9.661, 1.467, 20.952], [8.955, 6.585, 14.823], [3.785, 6.972, 19.25], [3.127, 4.833, 24.473], [7.093, 6.164, 20.696], [0.356, 6.576, 22.711], [1.066, 1.18, 17.324], [2.426, 5.469, 20.329], [4.591, 8.815, 20.71], [6.309, 9.998, 20.599], [7.233, 8.249, 20.762], [0.358, 3.08, 22.71], [3.077, 10.078, 22.513], [9.795, 10.367, 15.495], [9.743, 4.827, 22.998], [0.658, 6.452, 18.332], [3.396, 5.734, 17.71], [10.037, 1.696, 16.002], [6.861, 1.315, 19.835], [8.378, 1.333, 24.472], [1.829, 10.078, 24.098], [8.672, 8.464, 19.112], [3.592, 0.251, 18.488], [2.89, 3.362, 16.696], [9.743, 1.33, 22.997], [5.935, 1.329, 24.526], [7.079, 6.58, 24.1], [5.611, 2.831, 19.984], [3.128, 8.329, 24.471], [0.721, 6.636, 20.304], [3.127, 1.331, 24.466], [8.214, 6.4, 19.095], [8.374, 4.83, 24.469], [4.493, 4.831, 22.998], [10.482, 4.833, 20.911], [8.378, 8.33, 24.473], [8.327, 10.081, 22.515], [1.536, 4.93, 17.242], [5.607, 3.08, 22.712], [3.078, 6.58, 22.514], [5.936, 8.332, 24.524], [1.854, 5.849, 15.255], [0.354, 10.078, 22.711], [2.195, 8.273, 19.836], [4.495, 1.329, 22.995], [7.081, 10.08, 24.102], [5.606, 6.582, 22.71], [8.487, 5.967, 16.896], [8.316, 8.767, 14.993], [10.224, 4.599, 16.473], [2.235, 7.653, 13.349], [4.836, 4.38, 16.514], [6.321, 8.755, 15.802], [0.843, 2.576, 14.661], [1.748, 1.324, 20.102], [3.926, 7.539, 15.428], [6.863, 4.201, 20.558], [10.265, 4.926, 14.273], [6.857, 0.954, 17.552], [8.662, 3.026, 15.12], [7.082, 9.624, 18.707], [1.4, 3.31, 12.286], [1.096, 3.41, 18.755], [1.162, 8.937, 16.957], [5.808, 4.633, 12.642], [6.131, 0.322, 11.546]]}, "structure_after_r2SCAN": {"cell_angstrom": [10.5, 10.5, 30.0], "elements": "Si O Si O Si O Si Si O O O Si O Si O O O Si O O O O Si O Si O O O O Si O O O O O O Si Si Si Si Si O O O O O Si O O O O O O O O O Si O O O Si Si O O O Si O Si O O Si Si O O Hf Hf O O Hf O Hf O O O O Hf Hf O Hf O Hf O O Hf O O O O O Hf O Hf O O O O Hf O O O O Hf O O Hf O O Hf Hf O O Hf O Hf Hf O Hf O O O Hf O O O Hf O O O O O O Hf Hf O Dy Dy O O Dy O O O O O Dy Dy O O O O Ba Dy Ba", "tags": "0101000011111101111111011001100100101110100001111000001000010100110100101212211221211221122211122111212111112212111122111222121212212212221212221111111111111111111", "positions_angstrom": [[3.743, 9.258, 7.57], [2.996, 4.366, 10.384], [0.996, 9.025, 6.729], [2.892, 1.734, 10.489], [5.669, 6.847, 7.737], [3.729, 0.395, 7.784], [1.188, 6.043, 6.41], [9.689, 3.949, 6.178], [9.152, 8.251, 17.072], [3.998, 10.108, 11.716], [7.024, 1.466, 15.295], [8.754, 1.132, 9.617], [1.57, 7.512, 10.478], [1.558, 4.544, 11.167], [6.398, 7.084, 9.162], [7.452, 2.636, 12.894], [5.006, 3.019, 11.444], [5.398, 7.959, 16.246], [0.358, 4.481, 10.107], [8.967, 10.296, 10.519], [6.218, 3.986, 14.672], [9.978, 1.754, 12.687], [3.985, 4.706, 6.531], [8.142, 9.556, 12.882], [1.009, 2.13, 13.11], [5.349, 4.508, 5.605], [6.988, 3.467, 7.439], [8.669, 2.423, 10.588], [1.966, 0.871, 12.848], [10.188, 5.199, 8.844], [9.614, 4.097, 7.806], [10.372, 8.353, 12.207], [8.946, 6.193, 9.128], [3.477, 3.138, 6.769], [4.083, 5.699, 13.546], [4.702, 2.614, 8.851], [3.143, 6.785, 14.268], [7.364, 2.836, 14.559], [3.911, 2.964, 10.274], [4.295, 1.884, 7.467], [8.924, 2.878, 12.125], [2.595, 9.152, 6.421], [4.532, 5.652, 7.781], [8.241, 4.316, 5.473], [0.747, 9.041, 8.34], [1.181, 5.811, 12.2], [1.23, 7.458, 12.051], [7.053, 5.524, 11.117], [9.366, 4.344, 12.457], [8.18, 1.117, 6.435], [0.695, 7.567, 6.062], [9.844, 1.242, 8.444], [0.072, 10.287, 6.241], [0.232, 5.026, 5.592], [1.566, 10.082, 10.584], [2.716, 5.594, 6.006], [6.854, 4.629, 6.287], [5.634, 1.477, 6.654], [7.288, 1.22, 8.845], [6.239, 6.53, 16.473], [9.772, 1.103, 6.793], [8.972, 9.04, 11.624], [5.046, 8.304, 7.234], [3.22, 8.6, 8.964], [8.148, 7.911, 10.856], [7.649, 6.582, 10.087], [6.85, 6.189, 6.797], [1.759, 8.842, 9.586], [0.929, 5.877, 8.021], [10.278, 2.436, 5.994], [2.687, 0.415, 11.438], [7.044, 1.832, 7.349], [10.319, 10.112, 18.78], [3.302, 3.351, 22.427], [2.857, 2.29, 18.071], [2.053, 6.843, 24.013], [6.156, 5.097, 24.437], [5.836, 3.152, 17.848], [3.21, 10.436, 20.219], [0.906, 5.094, 24.439], [2.054, 3.345, 24.013], [3.737, 3.441, 19.582], [8.551, 3.344, 22.427], [4.798, 1.328, 20.851], [4.639, 8.439, 17.607], [9.965, 8.593, 22.909], [7.303, 3.345, 24.014], [10.117, 8.309, 20.741], [10.42, 1.53, 19.094], [0.909, 8.594, 24.433], [4.716, 8.597, 22.909], [5.83, 10.347, 22.623], [5.553, 6.639, 19.782], [1.92, 3.895, 20.591], [9.016, 1.996, 17.642], [0.908, 1.595, 24.436], [8.55, 6.848, 22.426], [9.869, 1.737, 20.866], [9.071, 6.763, 14.785], [3.938, 7.297, 19.08], [3.349, 5.098, 24.385], [7.291, 6.482, 20.618], [0.579, 6.842, 22.623], [1.188, 1.446, 17.21], [2.664, 5.738, 20.237], [4.802, 9.124, 20.605], [6.523, 10.262, 20.514], [7.482, 8.546, 20.704], [0.581, 3.345, 22.623], [3.3, 10.344, 22.425], [9.925, 10.561, 15.426], [9.966, 5.093, 22.91], [0.904, 6.756, 18.265], [3.563, 5.991, 17.596], [10.125, 1.894, 15.925], [7.031, 1.586, 19.736], [8.6, 1.599, 24.385], [2.052, 10.344, 24.01], [8.882, 8.725, 19.025], [3.817, 0.563, 18.403], [3.052, 3.629, 16.605], [9.966, 1.596, 22.909], [6.158, 1.595, 24.438], [7.302, 6.846, 24.012], [5.737, 3.072, 19.895], [3.35, 8.595, 24.384], [0.949, 6.916, 20.238], [3.35, 1.597, 24.378], [8.486, 6.63, 19.069], [8.597, 5.096, 24.382], [4.716, 5.096, 22.91], [10.71, 5.104, 20.828], [8.601, 8.596, 24.385], [8.55, 10.347, 22.428], [1.689, 5.188, 17.164], [5.83, 3.346, 22.624], [3.301, 6.846, 22.426], [6.159, 8.598, 24.436], [1.952, 6.09, 15.201], [0.577, 10.344, 22.623], [2.385, 8.588, 19.769], [4.718, 1.595, 22.907], [7.304, 10.346, 24.014], [5.829, 6.847, 22.622], [8.61, 6.174, 16.852], [8.463, 8.928, 14.965], [10.363, 4.842, 16.454], [2.286, 7.8, 13.241], [4.997, 4.656, 16.469], [6.43, 9.054, 15.681], [0.956, 2.724, 14.605], [1.918, 1.569, 19.984], [4.103, 7.724, 15.203], [6.736, 4.571, 20.625], [10.36, 5.098, 14.229], [6.97, 1.199, 17.468], [8.817, 3.354, 15.041], [7.274, 9.866, 18.616], [1.542, 3.359, 12.228], [1.26, 3.665, 18.68], [1.35, 9.189, 16.837], [5.745, 4.686, 12.553], [6.178, 0.473, 11.785]]}, "notes_on_the_results": {"known_limit": "Where our DFT code holds a lanthanide's 4f shell in the core, it uses pslibrary's PAW files with an added f projector. That projector was set by agreement with VASP, so a repeat in VASP isn't wholly independent. "}, "run_times": ["melt and quench of 2 cells with the learned potential PET-MAD, 64 runs (163 atoms): 2,041 to 4,757 s each on 4 vCPUs (AMD EPYC, Intel Xeon).", "r²SCAN relaxation in our DFT code, 128 runs (163 atoms): 119 to 1,450 s each on 16 vCPUs (AMD EPYC, Intel Xeon).", "HSE06 single point in our DFT code, 4 runs (163 atoms): 458 to 1,595 s each on 16 vCPUs (AMD EPYC, Intel Xeon)."]}